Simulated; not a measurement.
{"formula": "Cu5As", "space_group": "P-62m", "property": "optical response and colour of a metal", "method": {"name": "r²SCAN", "program": "dft", "known_error": "In our tests on 21 metals, its reflectance near 633 nm missed the measured one by 4 percentage points in the median, but by 19 to 28 in copper, TiN and AuAl₂, and in an earlier test by 38 in VN."}, "notes": ["The spectrum is that of independent particles, without local fields or spin–orbit coupling. The free electrons' damping isn't calculated, but taken as 0.1 eV. The transitions between bands are smeared by 0.1 eV, and their lifetimes, which would smooth peaks and dips, are left out.", "A reflectance is a flat surface's at normal incidence, and the colour is that of its mirror reflection in daylight. They and ε are means over polarisations. The film is free-standing and has that mean ε, and the sunlight is AM1.5G. The sphere is far smaller than the wavelength, and a value for a range is a mean over photon energy.", "r²SCAN puts the filled d bands of Cu too high, so any transitions from them begin too low, in a true metal by some tenths of an eV.", "The lowest plasmon is taken as the first energy at which ε₁ rises through zero with an ε₂ under 2, or under 5 if that zero is sharp. The strongest peak of energy loss can lie far higher. Over 8 eV ε₁ often grazes zero, so the plasmon can be many eV wide, and another zero could have counted. Its energy hasn't been tested against measurement."], "caution": "The crystal's structure or ground state is in some doubt; see the notes after the results.", "structure": {"cell": {"a": 4.532, "c": 4.143}, "sites": [["Cu", "2c", "1/3", "2/3", 0], ["Cu", "3g", 0.3372, 0, 0.5], ["As", "1a", 0, 0, 0]], "relaxed_in": "r²SCAN", "starting_structure": "a calculated one from the Alexandria database"}, "values": {"unscreened_plasma_energy_of_free_electrons_eV": 6.07, "least_unscreened_plasma_energy_over_polarisations_eV": 5.64, "polarisation_of_plasmon_and_onset": "along c", "lowest_plasmon_eV": 16.36, "interband_onset_eV": null, "reflectance_percent": {"450 nm": 64, "550 nm": 62, "633 nm": 65, "650 nm": 65}, "permittivity_at_633_nm": {"ε1": -9.8, "ε2": 25}, "interband_ε2": {"0.5 eV": 47, "0.75 eV": 31, "1 eV": 15, "1.25 eV": 23, "1.5 eV": 38, "2 eV": 23, "3 eV": 10, "5 eV": 7.3}, "plasmonic_quality_−ε1/ε2_at_633_nm": 0.4, "colour_CIELAB": {"L*": 83, "a*": 3, "b*": 0, "C*": 3}, "sunlight_absorbed_by_an_opaque_piece_percent": 35, "daylight_through_a_10_nm_film_percent": 21, "width_of_hyperbolic_range_eV": 0.0, "absorption_of_a_small_sphere_in_water_um2_per_um3": {"400 to 700 nm": 16, "700 to 1350 nm": 4.4}, "mean_interband_ε2_from_800_to_2500_nm": 28}, "ground_state": {"method": "r²SCAN", "program": "dft", "energy_above_hull_meV_per_atom": 47, "magnetic_order": "none"}, "notes_on_the_results": {"notes": ["The free electrons' plasma energy is 6.07 eV (5.6 across c and 6.9 along c). The plasmon is given for light polarised along c, where the crystal conducts best. With the transitions between bands, the lowest plasmon lies at 16.36 eV, where that polarisation's ε₁ rises through zero and ε₂, with the free electrons' part, is 1.0.", "Up to 8 eV, the mean ε₂ of the transitions between bands has a local peak of 38 at 1.6 eV. For light polarised along c, the ε₂ of the transitions between bands is already over 1 at 0.3 eV, the lowest energy that is looked at, so no onset is given. A clear window, in which it stays under 1 just above the plasmon, is looked for only where the plasmon lies under 5 eV.", "The absorption of a small sphere of it in water has no strong, clear peak between 0.5 and 5 eV, but rises to 69 μm² per μm³ by 5 eV. The sphere's plasmon needs ε₁ near −3.5 and a small ε₂.", "From 1.07 eV to 1.53 eV, ε₁ is negative for one polarisation and positive for another. But to count as hyperbolic it has to be larger in size than ε₂ in both, and no such range is 0.05 eV wide. Within that stretch it comes nearest at 1.24 eV, where ε is 14 + 27i across c and −12 + 16i along c.", "The remaining notes are on the crystal's structure and ground state.", "Another structure of this formula, one from Alexandria in space group Cmmm, lies 13 meV per atom below the crystal."]}, "run_times": {"this_property": ["r²SCAN single point with independent-particle optics (6 atoms, 1,100 k-points, 81 bands, k·p interpolation between the k-points): 72 s on 4 vCPUs (Intel Xeon)."]}}